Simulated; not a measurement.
{"formula": "Eu2Ni17", "space_group": "P6_3/mmc", "property": "a calculation that gave no result", "of": {"calculation": "relaxation and ground state"}, "method": {"name": "r²SCAN", "program": "dft"}, "structure": {"cell": {"a": 8.35, "c": 8.06}, "sites": [["Eu", "2b", 0, 0, 0.25], ["Eu", "2c", "1/3", "2/3", 0.25], ["Ni", "4f", "1/3", "2/3", 0.61], ["Ni", "6g", 0.5, 0, 0], ["Ni", "12j", 0.371, 0.038, 0.25], ["Ni", "12k", 0.167, 0.334, 0]], "relaxed_in": null, "starting_structure": "a measured one from the Crystallography Open Database"}, "notes_on_the_results": {"notes": ["It was stopped before it finished."]}, "run_times": {"relaxation_and_ground_state": ["The learned potential PET-OMat, first guess at the structure, which DFT may not use (38 atoms): 13 s on 4 vCPUs (AMD EPYC).", "r²SCAN single point, with its SCF unconverged (38 atoms, 3×3×3 k-mesh, spin-polarised): 27 min on 4 vCPUs (Intel Xeon).", "r²SCAN single point, with its SCF unconverged, 24 runs (spin-polarised, light settings): from 5.7 min to 2.1 h (both of those: 38 atoms, 5×5×5 k-mesh) on 16 vCPUs, summing to 13 h.", "r²SCAN single point (38 atoms, 3×3×3 k-mesh, spin-polarised): 11 min on 4 vCPUs (Intel Xeon).", "r²SCAN single point, 40 runs (38 atoms, spin-polarised): from 2.6 min to 3.1 h (both of those: 5×5×5 k-mesh, light settings) on 16 vCPUs, summing to 15 h.", "r²SCAN single point, 33 runs (spin-polarised, light settings): from 99 s (38 atoms, 5×5×5 k-mesh) to 87 min (76 atoms, 75 k-points) on 32 vCPUs, summing to 12 h.", "r²SCAN relaxation, 2 runs (38 atoms, spin-polarised): 14 min (4×4×4 k-mesh, 6 steps) and 15 min (5×5×5 k-mesh, 5 steps) on 16 vCPUs (Intel Xeon).", "r²SCAN single point, out of memory, 3 runs (38 atoms, 5×5×5 k-mesh, spin-polarised, light settings): 1 to 3 s each on 32 vCPUs, summing to 6 s.", "r²SCAN single point, 9 runs (38 atoms, 5×5×5 k-mesh, spin-polarised, light settings): 51 s to 32 min each on 16 vCPUs, summing to 58 min.", "Together these used 872 vCPU-hours."]}}